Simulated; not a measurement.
{"formula": "BaNi3(CO3)4", "space_group": "R32", "property": "orbital make-up of the electronic states", "method": {"name": "r²SCAN+U (U = 2.4 eV on Ni), with Löwdin's projections of the states", "program": "our DFT code", "known_error": "In our tests on eleven compounds of Cr to Ni, VASP's U, which acts on other orbitals than our DFT code's, gave the d states 1 to 9 points more of the valence edge, in one made the lowest empty state another band's, and moved the d states' centre up by up to 0.4 eV and the anion's p down by up to 0.6 in the five where those were compared, while another choice of orbitals often changes a share by 10 to 60% of itself."}, "notes": ["Our DFT code projects the states on free atoms' orbitals, made orthogonal by Löwdin's method, and our own script averages over energy, so counts and shares are approximate.", "A shell's centre is the mean energy of the middle 80% of its filled states, over all its element's atoms, and its marks are the means around their 10% and 90% points. Its count includes its share of the bonds, so a formally empty shell has one too.", "What a shell has below the lowest energy that is counted, as in the 2s bands of N, O and F, is left out, so its count can be short.", "Energies are from the valence-band top, and states are counted down to −12 eV, or −17 for Ba 5p. A shell may have gaps between its marks, so its centre is a mean and needn't be a level. Weight in a distant band can pull a mark far out, and the centre too.", "The U lowers the filled states of the shell that it acts on and raises the empty ones, so these figures depend on its size.", "The shares of the highest filled and the lowest empty state are means over any states that are degenerate with them. Those within 0.3 eV can differ, since a flatter band nearby can outweigh that state.", "The rest of the states lies in shells that aren't named, such as most elements' outer s, or in no orbital, as between the atoms. Most metals' empty p shells aren't projected on, so their neighbours' counts and shares take in part of that weight.", "The empty d shell of Ba is projected on for the shares, and not for the counts.", "The d shell of Ba is wide enough to take in part of the neighbours' states, so its weight in the filled states can be too high.", "These states are calculated without spin–orbit coupling, which would split Ba 5p.", "The remaining notes are on the crystal's structure and ground state.", "In our tests on oxides of divalent Mn or Ni, the gap in r²SCAN with a U was mostly too narrow, by up to 1.8 eV.", "r²SCAN+U can choose the wrong magnetic order, or give one to a crystal that really has none."], "structure": {"cell": {"a": 9.6, "c": 8.046}, "sites": [["Ba", "3a", 0, 0, 0], ["Ni", "9d", 0.5484, 0, 0], ["C", "3b", 0, 0, 0.5], ["C", "9e", 0.4496, 0, 0.5], ["O", "9e", 0.5863, 0, 0.5], ["O", "9e", 0.8652, 0, 0.5], ["O", "18f", 0.0115, 0.2146, 0.2013]], "relaxed_in": "r²SCAN+U (U = 2.4 eV on Ni)", "starting_structure": "a calculated one from the Alexandria database"}, "values": {"filled_shells": {"Ba 5p": {"electrons_per_atom": 5.9, "centre_eV": -10.44, "lower_mark_eV": -10.8, "upper_mark_eV": -6.6}, "Ni 3d": {"electrons_per_atom": 8.2, "centre_eV": -2.79, "lower_mark_eV": -5.2, "upper_mark_eV": -1.2}, "C 2p": {"electrons_per_atom": 1.4, "centre_eV": -6.51, "lower_mark_eV": -7.8, "upper_mark_eV": -4.5}, "O 2p": {"electrons_per_atom": 4.9, "centre_eV": -3.71, "lower_mark_eV": -8.1, "upper_mark_eV": -0.8}}, "shares_within_0.3_eV_of_the_valence_band_top_percent": {"O 2p": 89, "Ni 3d": 9, "the rest": 2}, "shares_within_0.3_eV_of_the_conduction_band_bottom_percent": {"Ni 3d": 81, "O 2p": 9, "C 2p": 6, "the rest": 4}, "shares_of_the_highest_filled_state_percent": {"O 2p": 91, "Ni 3d": 8, "the rest": 1}, "shares_of_the_lowest_empty_state_percent": {"Ni 3d": 79, "O 2p": 9, "C 2p": 8, "the rest": 4}}, "ground_state": {"method": "r²SCAN+U", "program": "our DFT code", "energy_above_hull_meV_per_atom": 66, "magnetic_order": "antiferromagnetic"}, "notes_on_the_results": {"notes": ["The highest energy at which Ba 5p holds most of the states is −10.39 eV, and the next band begins 0.45 eV above that."]}, "run_times": {"this_property": ["Our DFT code, r²SCAN+U single point with density of states, 2 runs (40 atoms, 4×4×4 k-mesh, 8×8×8 k-mesh for the density of states, spin-polarised): 2.1 to 3.1 min each on 16 vCPUs (AMD EPYC).", "Of these, the runs added for the analysis of the shells (methods run: r²SCAN+U) used 33 vCPU-minutes.", "Of these, the runs added for the analysis of the band edges (methods run: r²SCAN+U) used 49 vCPU-minutes.", "A calculation may also rest on runs that weren't added for it."]}}